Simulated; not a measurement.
{"formula": "Ag6PtCl12", "space_group": "R-3", "property": "plasma frequency and Fermi velocity", "method": {"name": "r²SCAN+rVV10", "program": "The DFT code and BoltzTraP2 26.3.1", "known_error": "In our tests on 28 metals, its plasma frequencies missed the measured ones by 13% in the median and were mostly too high, most of all in the magnets Fe and FeSn, at 1.7 and 2.6 times the measured."}, "notes": ["BoltzTraP2 interpolated the bands from 1958 irreducible k-points. The sums over the Fermi surface are at 300 K, without spin–orbit coupling. The plasma frequency is Drude's, unscreened. All electrons are taken to have one mean free path λ, which isn't calculated. Correlations that make electrons heavier are left out."], "caution": "Some of these results are doubtful; see the notes after them.", "structure": {"cell": {"a": 11.246, "c": 11.749}, "sites": [["Ag", "18f", 0.0261, 0.2606, 0.6412], ["Pt", "3a", 0, 0, 0], ["Cl", "18f", 0.0115, 0.2012, 0.3848], ["Cl", "18f", 0.0299, 0.182, 0.8849]], "relaxed_in": "r²SCAN+rVV10", "starting_structure": "a calculated one from the Alexandria database"}, "values": {"plasma_frequency_eV": 0.74, "rms_fermi_velocity_1e5_m_per_s": 1.18, "resistivity_times_mean_free_path_1e-16_ohm_m2": 117, "lowest_plasma_frequency_eV": 0.18, "highest_plasma_frequency_eV": 0.9, "resistivity_times_mean_free_path_along_best_axis_1e-16_ohm_m2": 80.8, "resistivity_times_mean_free_path_along_worst_axis_1e-16_ohm_m2": null}, "ground_state": {"method": "r²SCAN+rVV10", "program": "dft", "energy_above_hull_meV_per_atom": 21, "magnetic_order": "none"}, "notes_on_the_results": {"notes": ["The plasma frequency is 0.90 eV in the ab plane and 0.18 along c, with a root mean square of 0.74. On their own k-mesh, these sums have 0.34 states per eV and atom at the Fermi level.", "The resistivity times λ is 80.8 × 10⁻¹⁶ Ω m² in the ab plane and 1100 along c, with a harmonic mean of 117. A product of over 999 isn't given as a value, since it is only rough, and the k-mesh's noise can make it far too low.", "A plasma frequency under 0.2 eV may be mostly the k-mesh's noise.", "The remaining notes are on the crystal's structure and ground state.", "The crystal's strongest bonds, judged by their lengths, formed layers before its relaxation, and now form a three-dimensional network.", "The ground state's Fermi level lies about 0.2 eV below a gap of about 1.0 eV, with 2 holes between them for every 19 atoms.", "In our runs, under 1% of the halogen-rich crystals that began from a measured structure were metals without moments. So the real crystal may distort, split its valences or take moments, and have a gap, though HSE06 seldom opened one in such a metal's own structure."]}, "run_times": {"this_property": ["r²SCAN+rVV10 single point with band energies, 12 runs (19 atoms, 128 k-points): from 12 s (bands at 35 k-points) to 1.7 min (bands at 652 k-points) on 16 vCPUs (Intel Xeon), summing to 10 min.", "BoltzTraP2, band interpolation and Boltzmann transport, 5 runs (19 atoms, 6 bands): from 1 s (35 irreducible k-points) to 12 s (1,958 irreducible k-points) on 4 vCPUs (AMD EPYC), summing to 18 s.", "Together these used 2.8 vCPU-hours."]}}